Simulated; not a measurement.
{"formula": "Mg2AlSbO6", "space_group": "R3", "property": "electric field gradients and quadrupole couplings", "method": {"name": "r²SCAN", "program": "dft", "known_error": "In our tests on 74 crystals, 83 quadrupole couplings of various elements lay typically 10% from the measured ones, and within 25% four times in five, though small ones can be far off."}, "notes": ["The gradients are for atoms at rest. Vzz is the tensor's principal value of largest size. A coupling is the size of eQVzz/h, for the isotope's tabulated quadrupole moment Q (Stone, IAEA, INDC(NDS)-0833, 2021). A site's number counts its element's sites in the structure's order.", "Spin–orbit coupling is left out, which can move the gradients at and beside Sb. In our tests it moved some heavy elements' by next to nothing, and Bi's in Bi₂Se₃ by over half.", "The remaining notes are on the crystal's structure and ground state.", "The gap in r²SCAN is typically 20 to 30% too narrow, by our tests."], "structure": {"cell": {"a": 5.072, "c": 13.479}, "sites": [["Mg", "3a", 0, 0, 0], ["Mg", "3a", 0, 0, 0.4996], ["Al", "3a", 0, 0, 0.2111], ["Sb", "3a", 0, 0, 0.7088], ["O", "9b", 0.0453, 0.6994, 0.2784], ["O", "9b", 0.0508, 0.3579, 0.7806]], "relaxed_in": "r²SCAN", "starting_structure": "a calculated one from the Alexandria database"}, "values": {"sites": {"Mg1": {"Vzz_1e21_V_per_m2": 0.95, "asymmetry": 0.0, "isotope": "25Mg", "quadrupole_coupling_size_MHz": 4.55, "highest_NQR_line_MHz": 1.36}, "Mg2": {"Vzz_1e21_V_per_m2": 1.28, "asymmetry": 0.0, "isotope": "25Mg", "quadrupole_coupling_size_MHz": 6.17, "highest_NQR_line_MHz": 1.85}, "Al": {"Vzz_1e21_V_per_m2": 0.33, "asymmetry": 0.0, "isotope": "27Al", "quadrupole_coupling_size_MHz": 1.15, "highest_NQR_line_MHz": 0.346}, "Sb": {"Vzz_1e21_V_per_m2": 0.57, "asymmetry": 0.0, "Vzz_axis": "along c", "isotope": "121Sb", "quadrupole_coupling_size_MHz": 7.53, "highest_NQR_line_MHz": 2.26}, "O1": {"Vzz_1e21_V_per_m2": 8.18, "asymmetry": 0.29, "isotope": "17O", "quadrupole_coupling_size_MHz": 5.06, "highest_NQR_line_MHz": 1.49}, "O2": {"Vzz_1e21_V_per_m2": 9.36, "asymmetry": 0.22, "isotope": "17O", "quadrupole_coupling_size_MHz": 5.79, "highest_NQR_line_MHz": 1.72}}}, "ground_state": {"method": "r²SCAN", "program": "dft", "energy_above_hull_meV_per_atom": 33, "magnetic_order": "none"}, "notes_on_the_results": {"notes": ["By Löwdin's projections, Sb's p orbital along the axis of Vzz holds 0.61 electrons, and the two across it 0.61 each on average. These counts move charge from anions to cations, so they compare only between sites with like neighbours, and to about 0.03 electron. In our tests an imbalance of under 0.2 electron followed the gradient poorly."]}, "run_times": {"this_property": ["r²SCAN single point with electric field gradients (10 atoms, 432 k-points): 13 s on 4 vCPUs (AMD EPYC).", "r²SCAN single point (10 atoms, 432 k-points): 17 s on 4 vCPUs (AMD EPYC).", "Together these used 2.0 vCPU-minutes."]}}